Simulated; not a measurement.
{"formula": "TlTaOBr4", "space_group": "C2", "property": "band gap", "method": {"name": "HSE06, without phonons or spin–orbit coupling, but for the values that name the coupling", "program": "dft", "known_error": "In our tests on 25 oxides of early transition metals to which it gave 2 to 4 eV, HSE06 missed the measured gap, mostly an edge of absorption, by 0.4 eV on average, and was usually too wide."}, "notes": ["The change that spin–orbit coupling makes to the gap is from HSE06 made self-consistent with it.", "In our tests on five halides of Tl or Pb, HSE06's gap with the coupling was 0.4 to 1.0 eV narrower than the measured one.", "Coordinates of k are in the reciprocal axes of the conventional cell."], "structure": {"cell": {"a": 13.166, "b": 3.88, "c": 7.711, "beta": 107.64}, "sites": [["Tl", "2a", 0, 0, 0], ["Ta", "2b", 0, 0.4738, 0.5], ["O", "2b", 0, 0.9977, 0.5], ["Br", "4c", 0.1413, 0.5045, 0.3373], ["Br", "4c", 0.146, 0.504, 0.8059]], "relaxed_in": "r²SCAN+rVV10", "starting_structure": "a calculated one from the Open Quantum Materials Database"}, "values": {"band_gap_eV": 2.16, "gap_type": "indirect", "valence_top_at": "zone-boundary point k = (0, 0, 0.5)", "conduction_bottom_at": "zone-boundary point k = (0.5, 0.5, 0)", "least_direct_gap_eV": 2.58, "least_direct_gap_at": "zone-boundary point k = (0, 0, 0.5)", "band_gap_with_spin_orbit_eV": 2.08, "least_direct_gap_with_spin_orbit_eV": 2.46}, "ground_state": {"method": "r²SCAN+rVV10", "program": "dft", "energy_above_hull_meV_per_atom": 0, "band_gap_eV": 1.67, "band_gap_with_spin_orbit_eV": 1.59, "magnetic_order": "none"}, "run_times": {"this_property": ["HSE06 single point with band energies, 2 runs (7 atoms): 10 s (30 k-points, bands at 2 k-points) and 17 s (60 k-points, bands at 3 k-points) on 16 vCPUs (AMD EPYC).", "HSE06+SOC single point with band energies (7 atoms, 30 k-points, bands at 2 k-points): 53 s on 16 vCPUs (AMD EPYC).", "Together these used 21 vCPU-minutes."]}}